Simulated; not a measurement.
{"material": "Pb(111) on TiAl-ended Ti₃AlN(001) (antiperovskite structure)", "family": "metal films on conducting carbides and nitrides", "design": {"metal": "Pb(111)", "substrate": "Ti3AlN(001):TiAl"}, "interface": "Pb(111) on TiAl-ended Ti₃AlN(001) (antiperovskite structure)", "metal_structure": "fcc", "model": "A clean film on a clean face, at 0 K. It is strained to a common cell with at least six of its atoms to a layer, and never to a smaller one or a multiple of that, even where the two lattices match, so it usually meets the face at many different sites. The work of adhesion is the work to part them, or twice the metal's surface energy if that is less. The contact angle follows from it by the Young–Dupré equation.", "method": "r²SCAN+rVV10 with PAW at 450 eV, in the DFT code. The learned potential PET-MAD searched for the face's reconstruction and the film's placing, and DFT relaxed the lowest that it found, with the ceramic's lower half held and the film's outer layers rigid. There is no dipole correction. Each material's crystal and surface energy, and an insulator's band edges, were calculated once beforehand, and aren't among this design's timed runs.", "check_against_measurements": {"summary": "The work of adhesion was compared with published wetting, mostly read at second hand (Samsonov 1980, Xiao 1996, Nicholas 1998, Frage 2002, and others). Nearly all is of liquid drops, whose works were divided by 0.78, the median ratio of the liquids' measured tensions to the calculated surface energies. Only six pairs on these crystals were scored, too few for a verdict. Changes between Ag, Cu, Co and Ni on TiN were 0.89 J/m² off, against 1.68 for predicting none. The one change of substrate was 2.7 J/m² off, against a single doubtful angle for Co on ZrN, so the least change is supported only for a change of metal. On TiN and TiC, Ag, Cu, Co and Sn came out 0.5 to 1.2 J/m² too high. Pairs that reacted in the laboratory or were disputed were left out, though some are allowed here, such as Co on TiC. The angle was not scored, and the height is unchecked. Those six are all on the rock salt structure. Two that were found later, Cu on Mo₂C and Ag on Ti₂SnC, were missed by 0.1 and 0.2 J/m². The second was calculated to wet fully, so its value is just twice silver's surface energy. The other structures are unchecked, as are films of Sb, Bi and compounds.", "properties": {"work of adhesion": {"bar": "missed, with an error in a change of 1.30 J/m² where at most 0.45 was allowed, on 4 independent changes where 8 were needed", "least_change_taken_as_resolved": "1.5 J/m²"}}}, "warnings": ["This face's ending names its highest atoms, or an ionic crystal's highest cation, which needn't make up its whole outer plane."], "work_of_adhesion_J_per_m2": 0.93, "work_to_part_J_per_m2": 1.73, "work_to_part_before_sides_relax_J_per_m2": 2.09, "work_to_part_by_PET_MAD_J_per_m2": 1.44, "given_back_as_sides_relax_J_per_m2": {"film": 0.33, "ceramic": 0.03}, "contact_angle_degrees": 0, "metal_surface_energy_J_per_m2": 0.47, "ceramic_surface_energy_mean_of_both_faces_J_per_m2": 2.02, "first_layer_above_highest_ceramic_atom_angstrom": 2.4, "first_layer_to_nearest_ceramic_atom": {"Pb–Ti": {"least_angstrom": 2.93, "mean_angstrom": 2.97, "film_atoms": 11, "film_atoms_near_the_least": 11, "near_means_within_angstrom": 0.35}, "Pb–Al": {"least_angstrom": 2.99, "mean_angstrom": 3.05, "film_atoms": 11, "film_atoms_near_the_least": 11, "near_means_within_angstrom": 0.35}, "Pb–N": {"least_angstrom": 4.79, "mean_angstrom": 4.82, "film_atoms": 11, "film_atoms_near_the_least": 11, "near_means_within_angstrom": 0.35}}, "in_the_top_angstrom_of_a_cell_of_the_bare_face": "1 Ti and 1 Al", "area_angstrom2": 117.9, "film_principal_strains": [0.0545, -0.0433], "angle_as_laid_between_film_shortest_in_plane_bond_and_face_shortest_repeat_degrees": 12.5, "k_mesh": [5, 2, 1], "crystals": ["Ti₃AlN is indexed in Pm-3m, with a = 4.105 Å, as DFT relaxed it. It started from the Materials Project's entry mp-10675, which PET-MAD relaxed first."], "structure_relaxed_by_PET_MAD": {"cell_angstrom": [[4.105, 4.105, 0.0], [-16.419, 12.314, 0.0], [0.0, 0.0, 28.831]], "elements": ["Ti", "Ti", "Ti", "Ti", "Ti", "Ti", "Ti", "Al", "Al", "Al", "Al", "Al", "Al", "Al", "Ti", "Ti", "Ti", "Ti", "Ti", "Ti", "Ti", "Ti", "Ti", "Ti", "Ti", "Ti", "Ti", "Ti", "N", "N", "N", "N", "N", "N", "N", "Ti", "Ti", "Ti", "Ti", "Ti", "Ti", "Ti", "Al", "Al", "Al", "Al", "Al", "Al", "Al", "Ti", "Ti", "Ti", "Ti", "Ti", "Ti", "Ti", "Ti", "Ti", "Ti", "Ti", "Ti", "Ti", "Ti", "N", "N", "N", "N", "N", "N", "N", "Pb", "Pb", "Pb", "Pb", "Pb", "Pb", "Pb", "Pb", "Pb", "Pb", "Pb", "Pb", "Pb", "Pb", "Pb", "Pb", "Pb", "Pb", "Pb", "Pb", "Pb", "Pb", "Pb", "Pb", "Pb", "Pb", "Pb", "Pb", "Pb", "Pb", "Pb", "Pb", "Pb", "Pb", "Pb", "Pb", "Pb", "Pb", "Pb", "Pb", "Pb", "Pb", "Pb", "Pb"], "positions_angstrom": [[-10.25, 10.288, 11.866], [-6.187, 6.17, 11.871], [-6.148, 10.233, 11.869], [-2.054, 2.067, 11.885], [-2.03, 6.17, 11.863], [-10.237, 14.359, 11.878], [2.045, 2.045, 11.859], [-12.301, 12.33, 11.722], [-8.238, 8.196, 11.719], [-8.169, 12.327, 11.721], [-4.086, 4.141, 11.723], [-4.112, 8.182, 11.72], [-12.332, 16.391, 11.723], [0.012, 4.108, 11.721], [-10.225, 12.326, 9.767], [-6.192, 8.196, 9.763], [-10.256, 8.209, 9.77], [-2.022, 4.114, 9.768], [-2.044, 8.213, 9.764], [-14.38, 12.308, 9.765], [2.033, 4.099, 9.772], [-12.304, 10.291, 9.766], [-8.225, 6.118, 9.763], [-8.21, 10.261, 9.762], [0.009, 6.185, 9.767], [-4.106, 6.162, 9.772], [-12.319, 14.347, 9.769], [-0.01, 2.027, 9.766], [-10.256, 10.269, 9.78], [-6.166, 6.152, 9.783], [-6.164, 10.254, 9.782], [-2.051, 2.055, 9.791], [-2.046, 6.164, 9.778], [-10.257, 14.37, 9.787], [2.046, 2.046, 9.776], [-10.262, 10.262, 7.698], [-6.157, 6.157, 7.698], [-6.157, 10.262, 7.698], [-2.052, 2.052, 7.698], [-2.052, 6.157, 7.698], [-10.262, 14.366, 7.698], [2.052, 2.052, 7.698], [-12.314, 12.314, 7.698], [-8.209, 8.209, 7.698], [-8.209, 12.314, 7.698], [-4.105, 4.105, 7.698], [-4.105, 8.209, 7.698], [0.0, 0.0, 7.698], [0.0, 4.105, 7.698], [-10.262, 12.314, 5.819], [-6.157, 8.21, 5.819], [-10.262, 8.21, 5.819], [-2.052, 4.105, 5.819], [-2.052, 8.21, 5.819], [-14.366, 12.314, 5.819], [2.052, 4.105, 5.819], [-12.314, 10.262, 5.82], [-8.209, 6.157, 5.82], [-8.209, 10.262, 5.82], [0.0, 6.157, 5.82], [-4.104, 6.157, 5.82], [-12.314, 14.366, 5.82], [0.0, 2.052, 5.82], [-10.261, 10.262, 5.5], [-6.156, 6.158, 5.5], [-6.156, 10.262, 5.5], [-2.052, 2.053, 5.5], [-2.052, 6.158, 5.5], [-10.261, 14.367, 5.5], [2.053, 2.053, 5.5], [-6.598, 16.774, 14.302], [-7.579, 13.661, 14.363], [-9.278, 19.606, 14.409], [-10.064, 16.283, 14.227], [-16.115, 18.088, 14.291], [-12.504, 18.73, 14.251], [-18.546, 20.592, 14.208], [-15.129, 21.217, 14.38], [-21.012, 23.182, 14.327], [-17.912, 24.191, 14.314], [-20.489, 26.646, 14.204], [-10.646, 12.894, 17.497], [-7.288, 13.652, 17.552], [-13.238, 15.535, 17.583], [-9.898, 16.287, 17.408], [-15.887, 18.14, 17.486], [-12.495, 18.888, 17.435], [-18.474, 20.743, 17.391], [-15.129, 21.506, 17.565], [-21.081, 23.376, 17.509], [-21.829, 20.022, 17.496], [-24.461, 22.622, 17.385], [-9.026, 14.523, 20.47], [-9.772, 11.165, 20.47], [-11.638, 17.135, 20.47], [-12.385, 13.777, 20.47], [-14.25, 19.747, 20.47], [-14.997, 16.389, 20.47], [-16.862, 22.359, 20.47], [-17.609, 19.001, 20.47], [-19.474, 24.971, 20.47], [-20.221, 21.613, 20.47], [-22.833, 24.225, 20.47], [-7.658, 15.891, 23.33], [-8.404, 12.533, 23.33], [-10.27, 18.503, 23.33], [-11.016, 15.145, 23.33], [-16.987, 17.011, 23.33], [-13.628, 17.757, 23.33], [-19.599, 19.623, 23.33], [-16.24, 20.369, 23.33], [-22.211, 22.235, 23.33], [-18.853, 22.981, 23.33], [-21.465, 25.593, 23.33]]}, "structure_relaxed_by_DFT": {"cell_angstrom": [[4.105, 4.105, 0.0], [-16.419, 12.314, 0.0], [0.0, 0.0, 28.831]], "elements": ["Ti", "Ti", "Ti", "Ti", "Ti", "Ti", "Ti", "Al", "Al", "Al", "Al", "Al", "Al", "Al", "Ti", "Ti", "Ti", "Ti", "Ti", "Ti", "Ti", "Ti", "Ti", "Ti", "Ti", "Ti", "Ti", "Ti", "N", "N", "N", "N", "N", "N", "N", "Ti", "Ti", "Ti", "Ti", "Ti", "Ti", "Ti", "Al", "Al", "Al", "Al", "Al", "Al", "Al", "Ti", "Ti", "Ti", "Ti", "Ti", "Ti", "Ti", "Ti", "Ti", "Ti", "Ti", "Ti", "Ti", "Ti", "N", "N", "N", "N", "N", "N", "N", "Pb", "Pb", "Pb", "Pb", "Pb", "Pb", "Pb", "Pb", "Pb", "Pb", "Pb", "Pb", "Pb", "Pb", "Pb", "Pb", "Pb", "Pb", "Pb", "Pb", "Pb", "Pb", "Pb", "Pb", "Pb", "Pb", "Pb", "Pb", "Pb", "Pb", "Pb", "Pb", "Pb", "Pb", "Pb", "Pb", "Pb", "Pb", "Pb", "Pb", "Pb", "Pb", "Pb", "Pb"], "positions_angstrom": [[-10.223, 10.285, 11.859], [-6.193, 6.126, 11.854], [-6.195, 10.23, 11.853], [-2.048, 2.055, 11.856], [-2.031, 6.202, 11.857], [-10.254, 14.383, 11.857], [2.014, 2.008, 11.848], [-12.305, 12.328, 11.742], [-8.243, 8.182, 11.738], [-8.177, 12.338, 11.758], [-4.082, 4.142, 11.758], [-4.133, 8.182, 11.738], [-12.352, 16.38, 11.748], [0.004, 4.109, 11.74], [-10.22, 12.327, 9.789], [-6.203, 8.191, 9.781], [-10.262, 8.209, 9.795], [-2.019, 4.116, 9.794], [-2.045, 8.21, 9.794], [-14.391, 12.304, 9.789], [2.02, 4.096, 9.792], [-12.301, 10.301, 9.794], [-8.23, 6.113, 9.783], [-8.212, 10.265, 9.795], [0.01, 6.196, 9.79], [-4.106, 6.166, 9.796], [-12.321, 14.34, 9.792], [-0.013, 2.023, 9.788], [-10.256, 10.268, 9.767], [-6.167, 6.147, 9.764], [-6.17, 10.253, 9.764], [-2.054, 2.053, 9.767], [-2.048, 6.164, 9.766], [-10.259, 14.369, 9.767], [2.043, 2.043, 9.762], [-10.262, 10.262, 7.698], [-6.157, 6.157, 7.698], [-6.157, 10.262, 7.698], [-2.052, 2.052, 7.698], [-2.052, 6.157, 7.698], [-10.262, 14.366, 7.698], [2.052, 2.052, 7.698], [-12.314, 12.314, 7.698], [-8.209, 8.209, 7.698], [-8.209, 12.314, 7.698], [-4.105, 4.105, 7.698], [-4.105, 8.209, 7.698], [0.0, 0.0, 7.698], [0.0, 4.105, 7.698], [-10.262, 12.314, 5.819], [-6.157, 8.21, 5.819], [-10.262, 8.21, 5.819], [-2.052, 4.105, 5.819], [-2.052, 8.21, 5.819], [-14.366, 12.314, 5.819], [2.052, 4.105, 5.819], [-12.314, 10.262, 5.82], [-8.209, 6.157, 5.82], [-8.209, 10.262, 5.82], [0.0, 6.157, 5.82], [-4.104, 6.157, 5.82], [-12.314, 14.366, 5.82], [0.0, 2.052, 5.82], [-10.261, 10.262, 5.5], [-6.156, 6.158, 5.5], [-6.156, 10.262, 5.5], [-2.052, 2.053, 5.5], [-2.052, 6.158, 5.5], [-10.261, 14.367, 5.5], [2.053, 2.053, 5.5], [-6.553, 16.782, 14.254], [-7.525, 13.66, 14.363], [-9.314, 19.536, 14.379], [-10.099, 16.237, 14.177], [-16.112, 18.127, 14.238], [-12.546, 18.689, 14.19], [-18.57, 20.594, 14.176], [-15.149, 21.289, 14.376], [-21.091, 23.128, 14.291], [-17.986, 24.127, 14.269], [-20.497, 26.627, 14.175], [-10.573, 12.988, 17.432], [-7.188, 13.723, 17.531], [-13.173, 15.585, 17.505], [-9.822, 16.336, 17.329], [-15.781, 18.188, 17.424], [-12.422, 18.935, 17.35], [-18.408, 20.807, 17.343], [-15.04, 21.574, 17.538], [-21.004, 23.406, 17.44], [-21.769, 20.065, 17.412], [-24.369, 22.666, 17.346], [-9.052, 14.506, 20.324], [-9.798, 11.148, 20.324], [-11.664, 17.118, 20.324], [-12.411, 13.76, 20.324], [-14.276, 19.73, 20.324], [-15.023, 16.372, 20.324], [-16.888, 22.342, 20.324], [-17.635, 18.984, 20.324], [-19.5, 24.955, 20.324], [-20.247, 21.596, 20.324], [-22.859, 24.208, 20.324], [-7.684, 15.875, 23.184], [-8.43, 12.516, 23.184], [-10.296, 18.487, 23.184], [-11.042, 15.128, 23.184], [-17.013, 16.994, 23.184], [-13.654, 17.74, 23.184], [-19.625, 19.606, 23.184], [-16.266, 20.352, 23.184], [-22.237, 22.218, 23.184], [-18.879, 22.964, 23.184], [-21.491, 25.577, 23.184]]}, "work_of_adhesion_is_capped": "The calculated work to part is larger than the metal's own work of cohesion, so the work of adhesion is the latter. The work to part is the interface's, and a margin of under about 0.1 J/m² doesn't settle which would break first.", "run_times": ["search of a film's placings with PET-MAD (114 atoms): 90 s on 16 vCPUs (AMD EPYC).", "r²SCAN+rVV10 relaxation of a slab, 6 runs (44 to 114 atoms): 51 to 1,474 s each on 16 vCPUs (AMD EPYC, Intel Xeon)."]}